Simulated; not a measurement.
{"formula": "Zn2GaPN4", "space_group": "I-4", "property": "point defect", "of": {"defect": "interstitial N"}, "method": {"name": "HSE06 supercell at one k-point, with the atoms held where r²SCAN left them after a search in PBEsol, and corrected for its size", "program": "VASP 6.6.1, with our DFT code for the band gap and the permittivities, and pydefect 0.10.1 for the correction", "known_error": "This sort of defect wasn't checked systematically, but donors' levels deeper than 0.1 eV were 0.3 eV from measured ones on average, and anion vacancies' 0.5 eV."}, "notes": ["Charges from +3 to −3 were calculated, in a supercell of 80 atoms whose images lie 9.6 Å apart. There, at one mean-value k-point, away from Γ, VASP relaxed 23 defect structures with PBEsol, and then, with r²SCAN, the best at each charge that the defect held. A relaxation stops, often at its first step in the second functional, once it is predicted to gain under 4 meV more in the first or 8 meV in the second, and that gain is counted. One that runs out of steps may have up to 50 meV left. The size correction (after Kumagai and Oba) uses a static permittivity of 9.9 to 10.0 by axis.", "VASP then ran HSE06 on six of the defect's structures and on the perfect cell, with the atoms held. Those are the states that were stable in r²SCAN or might become so, and the hybrid hasn't tested any other charge. The valence-band top is the perfect cell's highest level, moved by r²SCAN's step from its k-point to the true top, and the gap of 3.9 eV is HSE06's by our DFT code.", "Each charge's spin was chosen in PBEsol, at a k-point that splits degenerate levels, so a higher one may be the true one. Only its likeliest places were calculated, so a lower one may have been missed. Only the nearest neighbours are listed, so longer bonds may be left out.", "The remaining notes are on the crystal's structure and ground state.", "The gap in r²SCAN is typically 20 to 30% too narrow, by our tests."], "caution": "Some of these results are doubtful; see the notes after them.", "values": {"host_band_gap_eV": 3.88, "stable_charges": [2, 1, 0, -1], "transition_levels": [{"charges": "+2/+1", "above_valence_band_eV": 0.6, "below_conduction_band_eV": 3.29}, {"charges": "+1/0", "above_valence_band_eV": 1.83, "below_conduction_band_eV": 2.05}, {"charges": "0/-1", "above_valence_band_eV": 2.7, "below_conduction_band_eV": 1.18}]}, "structure": {"cell": {"a": 4.471, "c": 8.479}, "sites": [["Zn", "2a", 0, 0, 0], ["Zn", "2c", 0, 0.5, 0.25], ["Ga", "2b", 0, 0, 0.5], ["P", "2d", 0, 0.5, 0.75], ["N", "8g", 0.2047, 0.7216, 0.6363]], "relaxed_in": "r²SCAN", "starting_structure": "a calculated one from the Alexandria database"}, "ground_state": {"method": "r²SCAN", "program": "our DFT code", "energy_above_hull_meV_per_atom": 12, "magnetic_order": "none"}, "notes_on_the_results": {"notes": ["As the Fermi level rises through the gap, the defect's charge goes from +2 to +1, then 0, then −1. (+2/+1) lies 0.60 eV above the valence-band top and 3.29 eV below the conduction-band bottom. (+1/0) lies 1.83 eV above the valence-band top and 2.05 eV below the conduction-band bottom. (0/−1) lies 2.70 eV above the valence-band top and 1.18 eV below the conduction-band bottom.", "Counting from the valence-band top, the study from r²SCAN's energies, in the same gap, has (+2/+1) at 0.81 eV; (+1/0) at 1.91 eV; (0/−1) at 2.75 eV.", "At a charge of −1, it has 1 N at 1.48 Å, and one N atom has moved 0.8 Å away from it. At a charge of 0, with one unpaired electron and 79% of the atoms' spin on two N, it has 1 N at 1.38 Å. At a charge of +1, with two unpaired electrons and 76% of the atoms' spin on two N, it has 1 N at 1.28 Å. At a charge of +2, with one unpaired electron and 65% of the atoms' spin on one N, it has 1 N at 1.21 Å.", "At a charge of +2, HSE06 leaves a force of 1.7 eV/Å, net of any in the perfect cell, on an atom, so that state might gain up to some tenths of an eV by relaxing.", "HSE06 often makes so wide a gap too narrow, by a few tenths of an eV or, in the widest, by over 2 eV, so levels may lie further from one edge or both than is given, and one just inside the true gap may be missed.", "The remaining notes are on the crystal's structure and ground state.", "The crystal lies 12 meV per atom above another structure of this formula, one from our own calculations in space group Pc."]}, "run_times": {"this_property": ["Our DFT code, r²SCAN single point (8 atoms, 5×5×5 k-mesh): 6 s on 4 vCPUs (AMD EPYC).", "Our DFT code, HSE06 single point with band energies (8 atoms, 5×5×5 k-mesh, bands at 3 k-points): 32 s on 16 vCPUs (AMD EPYC).", "Our DFT code, r²SCAN single point with band energies (8 atoms, 245 k-points, bands at 4 k-points): 9 s on 4 vCPUs (AMD EPYC).", "Our DFT code, r²SCAN DFPT Γ-point phonons, permittivity and Born charges with their ground state (8 atoms, 5×5×5 k-mesh, further k-points of its own for the field's response): 9 s on 16 vCPUs (AMD EPYC).", "pydefect, finite-size charge corrections, 36 runs: 1 to 3 s each on 4 vCPUs (AMD EPYC), summing to 86 s.", "Its runs, timed or not, include those on the perfect crystal, and the semilocal search for the defect's structures."]}}